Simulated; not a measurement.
{"formula": "Ag2PtF8", "space_group": "C2/m", "property": "orbital make-up of the electronic states", "method": {"name": "r²SCAN, with Löwdin's projections of the states", "program": "our DFT code", "known_error": "In our tests on 61 crystals, our DFT code and VASP agreed within 0.05 eV on a centre and 1 point on a share nine times in ten, but another choice of orbitals often changes a share by 10 to 60% of itself, and typically moves a centre by 0.1 eV, or by 0.3 for an early metal's d and 0.7 for a metal's p."}, "notes": ["Our DFT code projects the states on free atoms' orbitals, made orthogonal by Löwdin's method, and our own script averages over energy, so counts and shares are approximate.", "A shell's centre is the mean energy of the middle 80% of its filled states, over all its element's atoms, and its marks are the means around their 10% and 90% points. Its count includes its share of the bonds, so a formally empty shell has one too.", "What a shell has below the lowest energy that is counted, as in the 2s bands of N, O and F, is left out, so its count can be short.", "Energies are from the valence-band top, and states are counted down to −12 eV. A shell may have gaps between its marks, so its centre is a mean and needn't be a level. Weight in a distant band can pull a mark far out, and the centre too.", "The shares of the highest filled and the lowest empty state are means over any states that are degenerate with them. Those within 0.3 eV can differ, since a flatter band nearby can outweigh that state.", "The rest of the states lies in shells that aren't named, such as most elements' outer s, or in no orbital, as between the atoms. Most metals' empty p shells aren't projected on, so their neighbours' counts and shares take in part of that weight.", "These states are calculated without spin–orbit coupling, which would split Pt 5d.", "The remaining notes are on the crystal's structure and ground state.", "r²SCAN can choose the wrong magnetic order, or give one to a crystal that really has none."], "caution": "The crystal's structure or ground state is in some doubt; see the notes after the results.", "structure": {"cell": {"a": 9.075, "b": 7.23, "c": 4.634, "beta": 83.16}, "sites": [["Ag", "4i", 0.3592, 0, 0.2701], ["Pt", "2a", 0, 0, 0], ["F", "4i", 0.126, 0, 0.3096], ["F", "4i", 0.415, 0, 0.754], ["F", "8j", 0.132, 0.1856, 0.809]], "relaxed_in": "r²SCAN", "starting_structure": "a calculated one from the Alexandria database"}, "values": {"filled_shells": {"Ag 4d": {"electrons_per_atom": 9.3, "centre_eV": -2.4, "lower_mark_eV": -4.9, "upper_mark_eV": -0.8}, "Pt 5d": {"electrons_per_atom": 7.3, "centre_eV": -3.48, "lower_mark_eV": -6.9, "upper_mark_eV": -0.3}, "F 2p": {"electrons_per_atom": 5.6, "centre_eV": -3.61, "lower_mark_eV": -6.1, "upper_mark_eV": -1.1}}, "shares_within_0.3_eV_of_the_valence_band_top_percent": {"F 2p": 46, "Pt 5d": 32, "Ag 4d": 21, "the rest": 2}, "shares_within_0.3_eV_of_the_conduction_band_bottom_percent": {"Ag 4d": 54, "F 2p": 37, "Pt 5d": 5, "the rest": 4}, "shares_of_the_highest_filled_state_percent": {"F 2p": 46, "Pt 5d": 28, "Ag 4d": 25, "the rest": 2}, "shares_of_the_lowest_empty_state_percent": {"Ag 4d": 58, "F 2p": 33, "Pt 5d": 3, "the rest": 6}}, "ground_state": {"method": "r²SCAN", "program": "our DFT code", "energy_above_hull_meV_per_atom": 42, "magnetic_order": "antiferromagnetic"}, "notes_on_the_results": {"notes": ["The remaining notes are on the crystal's structure and ground state.", "Without a U, the gap in r²SCAN of a compound with moments on an open d shell can be several times too narrow."]}, "run_times": {"this_property": ["Our DFT code, r²SCAN single point with density of states (22 atoms, 105 k-points, 600-point k-mesh for the density of states, spin-polarised): 81 s on 16 vCPUs (AMD EPYC)."]}}